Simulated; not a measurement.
{"formula": "CaRuIrGe2", "space_group": "I-4m2", "property": "plasma frequency and Fermi velocity", "method": {"name": "r²SCAN", "program": "The DFT code and BoltzTraP2 26.3.1", "known_error": "In our tests on 28 metals, its plasma frequencies missed the measured ones by 13% in the median and were mostly too high, most of all in the magnets Fe and FeSn, at 1.7 and 2.6 times the measured."}, "notes": ["BoltzTraP2 interpolated the bands from 210 irreducible k-points. The sums over the Fermi surface are at 300 K, without spin–orbit coupling. The plasma frequency is Drude's, unscreened. All electrons are taken to have one mean free path λ, which isn't calculated. Correlations that make electrons heavier are left out."], "structure": {"cell": {"a": 4.218, "c": 10.112}, "sites": [["Ca", "2a", 0, 0, 0], ["Ru", "2c", 0, 0.5, 0.25], ["Ir", "2d", 0, 0.5, 0.75], ["Ge", "4e", 0, 0, 0.37]], "relaxed_in": "r²SCAN", "starting_structure": "a calculated one from the Open Quantum Materials Database"}, "values": {"plasma_frequency_eV": 3.78, "rms_fermi_velocity_1e5_m_per_s": 4.49, "resistivity_times_mean_free_path_1e-16_ohm_m2": 16.7, "lowest_plasma_frequency_eV": 3.46, "highest_plasma_frequency_eV": 4.35, "resistivity_times_mean_free_path_along_best_axis_1e-16_ohm_m2": 12.1, "resistivity_times_mean_free_path_along_worst_axis_1e-16_ohm_m2": 20.7}, "ground_state": {"method": "r²SCAN", "program": "dft", "energy_above_hull_meV_per_atom": 0, "magnetic_order": "none"}, "notes_on_the_results": {"notes": ["The plasma frequency is 3.46 eV in the ab plane and 4.35 along c, with a root mean square of 3.78. On their own k-mesh, these sums have 0.49 states per eV and atom at the Fermi level.", "The resistivity times λ is 20.7 × 10⁻¹⁶ Ω m² in the ab plane and 12.1 along c, with a harmonic mean of 16.7."]}, "run_times": {"this_property": ["r²SCAN single point with band energies, 3 runs (5 atoms, 512 k-points): from 19 s (bands at 89 k-points) to 36 s (bands at 320 k-points) on 4 vCPUs (AMD EPYC), summing to 83 s.", "BoltzTraP2, band interpolation and Boltzmann transport, 2 runs (5 atoms, 5 bands): 6 s (89 irreducible k-points) and 7 s (210 irreducible k-points) on 4 vCPUs (AMD EPYC).", "Together these used 6.4 vCPU-minutes."]}}